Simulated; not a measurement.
{"formula": "Y6RuSn2", "space_group": "P-62m", "property": "magnetic moments under pressure", "method": {"name": "r²SCAN, from cells of slightly less and more volume with the shape and atoms relaxed, at 0 K", "program": "dft", "known_error": "In our tests of r²SCAN on three strongly magnetic metals, the net moment's fall with pressure was within 12% of the measured one in two of them, but three times too small in YFe₂, and in 29 crystals whose d ln m/d ln V was 1 or more, another meta-GGA found no magnetic order in half, and typically differed by a factor of two in the rest."}, "notes": ["The values leave out spin–orbit coupling."], "caution": "The crystal's structure or ground state is in some doubt; see the notes after the results.", "structure": {"cell": {"a": 8.161, "c": 4.317}, "sites": [["Y", "3f", 0.4027, 0, 0], ["Y", "3g", 0.76, 0, 0.5], ["Ru", "1a", 0, 0, 0], ["Sn", "2d", "1/3", "2/3", 0.5]], "relaxed_in": "r²SCAN", "starting_structure": "a calculated one from the Alexandria database"}, "values": {"log_moment_slope_with_log_volume": 0.67, "hydrostatic_bulk_modulus_GPa": 65.5}, "ground_state": {"method": "r²SCAN", "program": "dft", "energy_above_hull_meV_per_atom": 44, "magnetic_order": "ferrimagnetic", "kind_of_order_is_decided_in_this_method": false}, "notes_on_the_results": {"notes": ["With 2% less and more volume (steps of 0.02 in ln V), and the shape and atoms relaxed, in the same magnetic order, the pressure changes by +1.36 and −1.26 GPa, which is a bulk modulus of 65.5 GPa. Each 1% of volume changes a by 0.32% and c by 0.37%.", "The integral of the spin density's size, which is 0.23 μB per atom, changes by −1.33% when squeezed and by +1.35% when stretched, so d ln m/d ln V is 0.67. The net moment changes by +0.024 and −0.022 μB per formula unit.", "The remaining notes are on the crystal's structure and ground state.", "The magnetic order is undecided, since the lowest states are too close to rank with confidence. DFT often gives a metal weak moments that the real one lacks, so this one's may not be real."]}, "run_times": {"this_property": ["r²SCAN relaxation in a fixed cell, 7 runs (9 atoms, 432 k-points, spin-polarised): from 26 s to 99 s (both of those: 2 steps) on 16 vCPUs, summing to 7.1 min."]}}